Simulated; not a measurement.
{"formula": "KNaNbF6", "space_group": "C2/c", "property": "electric field gradients and quadrupole couplings", "method": {"name": "r²SCAN", "program": "dft", "known_error": "In our tests on 74 crystals, none a known magnet or with a U, 83 quadrupole couplings lay typically 10% from the measured ones, but small ones can be far off, and in four salts with nearly degenerate d orbitals Fe's Mössbauer splittings were mostly 1.6 to 3 times too large."}, "notes": ["The gradients are for atoms at rest. Vzz is the tensor's principal value of largest size. A coupling is the size of eQVzz/h, for the isotope's tabulated quadrupole moment Q (Stone, IAEA, INDC(NDS)-0833, 2021). A site's number counts its element's sites in the structure's order.", "The gradients are those of the magnetic state, whose order, uneven filling of the orbitals or slight distortion can give a site a gradient or an asymmetry that the structure's symmetry forbids. Where it makes a site's atoms differ, the largest is given. An NQR line leaves out the hyperfine field of that order, which would split it.", "The remaining notes are on the crystal's structure and ground state.", "r²SCAN can choose the wrong magnetic order, or give one to a crystal that really has none."], "caution": "The crystal's structure or ground state is in some doubt; see the notes after the results.", "values": {"sites": {"K": {"Vzz_1e21_V_per_m2": -0.51, "asymmetry": 0.34, "isotope": "39K", "quadrupole_coupling_size_MHz": 0.746, "highest_NQR_line_MHz": 0.38}, "Na": {"Vzz_1e21_V_per_m2": 0.42, "asymmetry": 0.02, "Vzz_axis": "at 56° to its shortest bond (to F)", "isotope": "23Na", "quadrupole_coupling_size_MHz": 1.07, "highest_NQR_line_MHz": 0.533}, "Nb": {"Vzz_1e21_V_per_m2": -13.5, "asymmetry": 0.5, "isotope": "93Nb", "quadrupole_coupling_size_MHz": 104, "highest_NQR_line_MHz": 17.0}, "F1": {"Vzz_1e21_V_per_m2": 4.42, "asymmetry": 0.56}, "F2": {"Vzz_1e21_V_per_m2": 4.88, "asymmetry": 0.72}, "F3": {"Vzz_1e21_V_per_m2": 4.34, "asymmetry": 0.66}}}, "structure": {"cell": {"a": 5.591, "b": 10.169, "c": 10.922, "beta": 90}, "sites": [["K", "4a", 0, 0, 0], ["Na", "4e", 0, 0.3357, 0.25], ["Nb", "4e", 0, 0.6657, 0.25], ["F", "8f", 0.1127, 0.4802, 0.6441], ["F", "8f", 0.1429, 0.1894, 0.6506], ["F", "8f", 0.2133, 0.1784, 0.1445]], "relaxed_in": "r²SCAN", "starting_structure": "a calculated one from the Alexandria database"}, "ground_state": {"method": "r²SCAN", "program": "dft", "energy_above_hull_meV_per_atom": 42, "magnetic_order": "ferromagnetic", "kind_of_order_is_decided_in_this_method": false}, "notes_on_the_results": {"notes": ["The remaining notes are on the crystal's structure and ground state.", "The crystal's relaxation began in space group P-31c with 18 atoms in the primitive cell, and didn't keep that symmetry.", "The magnetic order is undecided, since the lowest states are too close to rank with confidence.", "Without a U, the gap in r²SCAN of a compound with moments on an open d shell can be several times too narrow."]}, "run_times": {"this_property": ["r²SCAN single point with electric field gradients (18 atoms, 147 k-points, spin-polarised): 64 s on 16 vCPUs (Intel Xeon)."]}}